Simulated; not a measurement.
{"formula": "ScRhIrSi2", "space_group": "I-4m2", "property": "vacancy", "of": {"defect": "Si vacancy", "charge": 0}, "method": {"name": "r²SCAN supercell, relaxed in a fixed cell", "program": "dft", "known_error": "In 25 pure metals the vacancy's energy was 0.3 eV from the measured one on average and up to 1.1 eV off; no alloy or metallic compound was checked, and of magnetic compounds only two oxides, whose O vacancies were 0.3 and 0.9 eV too high."}, "notes": ["It is in a supercell of 60 atoms that repeats every 9.8 Å.", "In the compound the chemical potential of Si is at most its element's, and wherever it is lower, the vacancy costs less by as much.", "The values leave out spin–orbit coupling."], "structure": {"cell": {"a": 3.987, "c": 9.75}, "sites": [["Sc", "2a", 0, 0, 0], ["Rh", "2c", 0, 0.5, 0.25], ["Ir", "2d", 0, 0.5, 0.75], ["Si", "4e", 0, 0, 0.3803]], "relaxed_in": "r²SCAN", "starting_structure": "a calculated one from the Open Quantum Materials Database"}, "values": {"formation_energy_with_its_atom_put_in_its_element_eV": 3.32, "the_same_with_no_atom_moved_eV": 3.6, "element_as": "Si (space group Fd-3m)", "change_of_net_moment_muB": 0.0}, "ground_state": {"method": "r²SCAN", "program": "dft", "energy_above_hull_meV_per_atom": 0, "magnetic_order": "none"}, "notes_on_the_results": {"notes": ["Relaxing moves the nearest atoms: 1 Si by 0.15 Å inwards; 2 Rh by 0.05 Å inwards; 2 Ir by 0.03 Å inwards.", "A learned potential (PET-OMat) gave DFT its first guess, and found no other low minimum by pushing the atoms around this vacancy."]}, "run_times": {"this_property": ["The learned potential PET-OMat, relaxations of a supercell with a vacancy (59 atoms, 1 defect position): 24 s on 16 vCPUs (Intel Xeon).", "r²SCAN relaxation in a fixed cell, 2 runs (18 k-points, 4 steps): 42 s (59 atoms) and 42 s (60 atoms) on 16 vCPUs (AMD EPYC).", "r²SCAN single point, 4 runs (59 atoms): from 30 s (18 k-points) to 3.0 min (175 k-points) on 16 vCPUs (AMD EPYC), summing to 6.0 min.", "r²SCAN single point, 2 runs (5 atoms): 15 s (216 k-points) and 84 s (2,100 k-points) on 4 vCPUs (Intel Xeon).", "Together these used 2.2 vCPU-hours.", "Its runs, timed or not, include those on the perfect crystal, but not any shared ones behind its element's energy."]}}